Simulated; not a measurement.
{"material": "amorphous Zr₂Al₂O₇", "defect": "O vacancy", "method": "These results are calculated by density functional theory, in the hybrid HSE06 unless a key names another functional. The film is modelled by 6 periodic cells, with no surface, which were chosen from 8 for a low energy and a wide gap. First the learned potential PET-MAD-S 1.6 quenched them from the melt at about 60 K/ps, with springs to keep hot anions from pairing. r²SCAN then aged each by keeping whichever of over 100 local disturbances lowered it, and r²SCAN+rVV10 relaxed it to zero stress. Plain r²SCAN then relaxed its atoms once more. Each site is a random O atom of a cell. The film only relaxes about the defect, and isn't melted or annealed with it. The search can move the defect by a bond or more, and to another place at each charge. Our plane-wave PAW DFT code relaxed each charge at fixed volume and spin, first in r²SCAN (500 eV) from distorted starts and from the neighbouring charges' structures, and then in HSE06 (450 eV) from the best of those, at Γ. Spin–orbit coupling and zero-point motion are left out. Charged cells have Kumagai and Oba's correction, and vertical levels that of Gake et al., both in our own code, with the film's dielectric constants from perturbation theory in r²SCAN, at Γ in one to three of its cells.", "known_error": "In our tests, mostly on vacancies, H and main-group guests in oxides and nitrides, a site's thermodynamic level in HSE06 moved by 0.05 eV in VASP at the same structures (root mean square), by 0.2 in a cell four times as large, and by 0.2 with 60% more starts, which moved a mean of six sites by 0.1. Most hardly moved, and a few by 1 eV or more. Those starts moved HSE06's vertical levels by 0.4 eV, and formation energies in both HSE06 and r²SCAN by 0.2, apart from two sites in Si₃N₄. Where we compared them, HSE06's gaps of such cells lay from about 1.5 eV under measured ones (SiO₂ and AlN) to about 1 over (Nb₂O₅), so whether a level near an edge is in a real film's gap isn't settled.", "check_against_measurements": "In HSE06, eleven vertical levels in amorphous oxides were 0.9 eV from measured absorption, photoemission and detrapping energies (root mean square), which misses our bar of 0.6, though an absorption also has the attraction that these leave out. The error in a change was 1.2 eV, against 2.1 for predicting none. HSE06's thermodynamic levels in two silicate glasses failed against redox potentials in melts: under 80% of pairs were in order, and changes were worse than predicting none. A melt compensates each charge and these cells don't, and the errors follow the defect's charge, by about 1 eV for each unit.", "definitions": "A level is the Fermi level at which two relaxed charges are equal in energy, whatever barrier lies between them. A vertical level keeps the atoms of its first charge, and has no attraction between electron and hole. Each method's edges are its own highest filled and lowest empty levels of the same cell with nothing added. They can be tail states, and they and the film's own traps can lie on the miscoordinated atoms that a fast quench leaves. U is the level at which a charge gains an electron less that at which it loses one. It is given only at sites where every carrier is on or beside the defect, so its mean needn't be the difference of the mean levels. A carrier counts as spread if under about half of it lies in a sphere of 15 atoms' volume. So small a cell can't hold a shallow, hydrogen-like state. A state with no unpaired electron is spin-restricted. Each method has its own state of each charge, which is the lowest that it found, except that one with a spread carrier has to be 0.7 eV lower to count, and one with a carrier trapped elsewhere 0.5 eV. Charges that weren't tried can be lower, as the film itself can trap further carriers. A bond is any contact within 0.45 Å of the covalent radii's sum that no third atom bridges at over 80°. Formation energies have the Fermi level at the method's own valence edge, and exchange atoms with O₂ molecules. They leave out what the glass itself gained, where undoing the defect shows a gain. That as first relaxed is of the vacancy where it was made, with no search. An atom's spin or share is that in its Voronoi cell.", "charges_tried": ["+2", "+1", "0", "−1", "−2"], "site": "4 of 6", "place_angstrom": [0.43, 10.71, 1.55], "bonds_of_the_O_that_was_there_in_r2scan": "Al at 2.06, Zr at 2.09, Zr at 2.10, Zr at 2.30 Å", "the_host_cells_atoms_by_number_of_bonds_in_r2scan": {"Al": {"4": 10, "5": 8, "6": 2}, "O": {"2": 2, "3": 54, "4": 13, "5": 1}, "Zr": {"5": 1, "6": 8, "7": 10, "8": 1}}, "structure_before_relaxing_made_from_the_r2scan_host": {"lattice_angstrom": [[10.825, 0.363, -0.146], [0.36, 10.8, 0.11], [-0.147, 0.114, 10.931]], "positions_angstrom": {"Al1": [8.62, 1.6, 8.9], "Al2": [7.58, 10.21, 0.3], "Al3": [9.9, 3.07, 6.56], "Al4": [7.28, 7.01, 9.49], "Al5": [2.55, 7.29, 1.94], "Al6": [4.23, 2.61, 1.33], "Al7": [7.4, 5.77, 1.21], "Al8": [0.47, 0.32, 7.69], "Al9": [0.63, 0.97, 4.49], "Al10": [3.41, 1.1, 4.15], "Al11": [5.43, 6.5, 3.53], "Al12": [4.3, 4.5, 7.26], "Al13": [2.96, 9.18, 3.81], "Al14": [6.0, 3.12, 3.83], "Al15": [-0.04, 1.85, 0.77], "Al16": [7.26, 8.46, 2.86], "Al17": [5.66, 9.37, 5.38], "Al18": [8.4, 4.58, 8.65], "Al19": [2.14, 2.72, 6.81], "Al20": [8.94, 8.15, 7.1], "O21": [10.21, 2.54, 4.97], "O22": [6.53, 9.32, 1.5], "O23": [3.67, 8.76, 9.24], "O24": [4.21, 10.71, 0.08], "O25": [4.81, 0.51, 8.17], "O26": [4.79, 2.16, 4.75], "O27": [2.15, 1.82, 5.27], "O28": [8.53, 4.0, 7.0], "O29": [3.69, 6.69, 3.3], "O30": [4.61, 6.11, 6.29], "O31": [0.76, 6.1, 5.64], "O32": [2.18, 10.78, 3.63], "O33": [6.29, 4.76, 0.22], "O34": [-0.23, 4.74, 3.29], "O35": [3.4, 4.2, 1.33], "O36": [8.05, 9.9, 3.7], "O37": [4.32, 10.17, 4.61], "O38": [8.63, 4.89, 4.64], "O39": [10.26, 11.22, 3.91], "O40": [4.17, 5.38, 8.77], "O41": [3.5, 7.03, 0.4], "O42": [6.34, 9.62, 10.0], "O43": [1.32, 6.0, 1.52], "O44": [7.97, 8.26, 8.53], "O45": [9.11, 2.29, 1.45], "O46": [7.23, 1.41, 7.67], "O47": [8.36, 7.0, 5.92], "O48": [5.66, 8.69, 7.03], "O49": [9.15, 9.68, 1.04], "O50": [2.59, 8.17, 5.22], "O51": [3.8, 2.76, 7.63], "O52": [1.46, 5.86, 9.66], "O53": [1.82, 1.6, 0.18], "O54": [6.36, 6.85, 2.08], "O55": [3.65, 8.99, 2.11], "O56": [10.57, 7.65, 7.48], "O57": [10.7, 8.15, 10.39], "O58": [1.82, 1.35, 8.07], "O59": [0.53, 3.49, 7.22], "O60": [8.59, 10.71, 9.57], "O61": [8.31, 6.47, 10.85], "O62": [1.35, 8.34, 2.83], "O63": [5.57, 7.18, 9.95], "O64": [4.28, 2.88, 10.47], "O65": [8.04, 4.44, 2.07], "O66": [5.87, 3.84, 6.74], "O67": [10.41, 8.63, 4.76], "O68": [6.79, 1.08, 0.3], "O69": [8.05, 3.19, 9.64], "O70": [8.78, 9.86, 6.69], "O71": [3.44, 1.49, 2.39], "O72": [2.33, 7.25, 7.62], "O73": [7.53, 2.31, 4.31], "O74": [1.0, 10.54, 6.13], "O75": [5.95, 4.93, 4.22], "O76": [0.12, 3.72, 0.63], "O77": [2.59, 4.58, 6.71], "O78": [10.08, 1.5, 10.01], "O79": [9.78, 1.59, 7.48], "O80": [2.48, 4.45, 4.0], "O81": [8.9, 7.62, 2.83], "O82": [6.11, 8.03, 4.27], "O83": [0.55, 2.24, 2.78], "O84": [1.88, 9.37, 0.04], "O85": [9.94, 5.39, 8.88], "O86": [7.17, 5.76, 8.25], "O87": [0.75, 9.53, 8.53], "O88": [5.77, 2.88, 2.13], "O89": [6.55, 10.82, 5.9], "Zr90": [4.49, 7.41, 8.03], "Zr91": [0.79, 5.48, 7.75], "Zr92": [1.76, 7.99, 9.61], "Zr93": [8.18, 0.37, 4.97], "Zr94": [7.35, 2.85, 0.66], "Zr95": [2.52, 10.81, 1.46], "Zr96": [4.41, 5.19, -0.19], "Zr97": [9.41, 3.4, 3.21], "Zr98": [10.46, 10.26, 10.58], "Zr99": [5.48, 1.82, 6.74], "Zr100": [9.79, 6.57, 4.32], "Zr101": [1.53, 4.06, 2.33], "Zr102": [7.21, 5.27, 6.0], "Zr103": [2.76, 5.99, 5.14], "Zr104": [10.26, 9.55, 2.82], "Zr105": [10.56, 6.12, 10.76], "Zr106": [4.77, 8.91, 11.19], "Zr107": [3.39, 1.39, 9.45], "Zr108": [0.95, 8.51, 6.37], "Zr109": [7.04, 10.16, 8.16]}}, "gap_in_hse06_ev": 5.17, "gap_in_r2scan_ev": 4.0, "levels": [{"charges": "+2/+1", "above_valence_edge_in_hse06_ev": 4.1, "below_conduction_edge_in_hse06_ev": 1.08, "above_valence_edge_in_r2scan_ev": 3.25}, {"charges": "+1/0", "above_valence_edge_in_hse06_ev": 4.26, "below_conduction_edge_in_hse06_ev": 0.91, "above_valence_edge_in_r2scan_ev": 3.45}, {"charges": "0/−1", "above_valence_edge_in_hse06_ev": 4.91, "below_conduction_edge_in_hse06_ev": 0.26, "above_valence_edge_in_r2scan_ev": 4.06}, {"charges": "−1/−2", "above_valence_edge_in_hse06_ev": 4.1, "below_conduction_edge_in_hse06_ev": 1.07, "above_valence_edge_in_r2scan_ev": 3.29}, {"charges": "0/−2", "above_valence_edge_in_hse06_ev": 4.51, "below_conduction_edge_in_hse06_ev": 0.67, "above_valence_edge_in_r2scan_ev": 3.68}], "vertical_levels": [{"from_charge": "+1", "to_charge": "+2", "above_valence_edge_in_hse06_ev": 2.85, "below_conduction_edge_in_hse06_ev": 2.33}, {"from_charge": "+1", "to_charge": "0", "above_valence_edge_in_hse06_ev": 5.1, "below_conduction_edge_in_hse06_ev": 0.07}, {"from_charge": "0", "to_charge": "+1", "above_valence_edge_in_hse06_ev": 3.31, "below_conduction_edge_in_hse06_ev": 1.87}, {"from_charge": "−1", "to_charge": "0", "above_valence_edge_in_hse06_ev": 3.95, "below_conduction_edge_in_hse06_ev": 1.23}], "u_by_charge_in_hse06_ev": {"+1": 0.16, "0": 0.65, "−1": -0.81}, "neutral_formation_energy_as_first_relaxed_in_hse06_ev": 5.65, "neutral_formation_energy_as_first_relaxed_in_r2scan_ev": 5.87, "states_in_hse06": [{"charge": "+2", "unpaired_electrons": 0, "lowest_of_the_charges_tried_at_fermi_levels": "below 4.10 eV", "formation_energy_in_hse06_ev": -2.75, "formation_energy_in_r2scan_ev": -0.88, "correction_included_in_hse06_ev": 0.29, "O_atoms_that_moved_over_1.2_angstrom_and_may_have_moved_the_defect": 1, "unpaired_electrons_tried_in_either_method": [0], "starts": {"HSE06": 1, "r²SCAN": 10}, "largest_force_ev_per_angstrom": 0.023, "relaxed_positions_of_atoms_that_moved_over_0.15_angstrom": {"Al8": [0.48, 0.34, 7.87], "Al9": [0.65, 0.77, 4.71], "Al15": [-0.05, 2.03, 0.66], "O24": [3.97, 10.65, 0.04], "O39": [10.33, 11.08, 3.94], "O47": [8.5, 6.91, 6.0], "O55": [3.43, 9.04, 1.97], "O56": [10.67, 7.83, 7.59], "O57": [10.99, 8.29, 10.63], "O62": [1.33, 8.17, 2.98], "O74": [1.0, 10.44, 6.33], "O76": [0.08, 3.83, 0.53], "O83": [0.58, 2.23, 2.5], "O84": [0.65, 10.25, 1.41], "O87": [0.85, 9.75, 9.04], "Zr95": [2.54, 11.04, 1.56], "Zr98": [10.27, 10.27, 10.54], "Zr108": [0.95, 8.41, 6.22]}}, {"charge": "+1", "unpaired_electrons": 1, "carriers": "on or beside the defect", "lowest_of_the_charges_tried_at_fermi_levels": "above 4.10 eV and below 4.26 eV", "formation_energy_in_hse06_ev": 1.35, "formation_energy_in_r2scan_ev": 2.37, "correction_included_in_hse06_ev": 0.05, "O_atoms_that_moved_over_1.2_angstrom_and_may_have_moved_the_defect": 1, "atoms_with_most_spin": [{"atom": "Zr92", "spin": 0.32, "from_where_the_vacancy_was_made_angstrom": 4.3, "bonds": "O at 2.05, O at 2.06, O at 2.09, O at 2.12, O at 2.17, O at 2.46 Å"}, {"atom": "Zr95", "spin": 0.12, "from_where_the_vacancy_was_made_angstrom": 2.1, "bonds": "O at 1.98, O at 2.06, O at 2.13, O at 2.14, O at 2.19, O at 2.21 Å"}, {"atom": "Zr98", "spin": 0.1, "from_where_the_vacancy_was_made_angstrom": 2.2, "bonds": "O at 2.03, O at 2.06, O at 2.08, O at 2.09, O at 2.10, O at 2.24 Å"}], "unpaired_electrons_tried_in_either_method": [1], "starts": {"HSE06": 1, "r²SCAN": 15}, "largest_force_ev_per_angstrom": 0.042, "relaxed_positions_of_atoms_that_moved_over_0.15_angstrom": {"Al9": [0.64, 0.8, 4.67], "Al15": [-0.03, 2.0, 0.67], "O55": [3.51, 9.02, 2.03], "O57": [10.91, 8.27, 10.64], "O62": [1.35, 8.2, 2.94], "O74": [1.0, 10.46, 6.28], "O83": [0.57, 2.26, 2.54], "O84": [0.56, 10.35, 1.49], "O87": [0.75, 9.64, 8.85]}}, {"charge": "0", "unpaired_electrons": 0, "carriers": "on or beside the defect", "lowest_of_the_charges_tried_at_fermi_levels": "above 4.26 eV and below 4.51 eV", "formation_energy_in_hse06_ev": 5.61, "formation_energy_in_r2scan_ev": 5.82, "O_atoms_that_moved_over_1.2_angstrom_and_may_have_moved_the_defect": 1, "other_minima": [{"uncorrected_energy_over_this_in_hse06_ev": -0.02, "unpaired_electrons": 2, "carriers": "some trapped elsewhere in the film"}], "unpaired_electrons_tried_in_either_method": [0, 2], "starts": {"HSE06": 3, "r²SCAN": 27}, "largest_force_ev_per_angstrom": 0.016, "relaxed_positions_of_atoms_that_moved_over_0.15_angstrom": {"Al9": [0.64, 0.84, 4.64], "O57": [10.85, 8.24, 10.61], "O83": [0.55, 2.29, 2.61], "O84": [0.49, 10.47, 1.54], "O87": [0.73, 9.59, 8.74]}}, {"charge": "−1", "unpaired_electrons": 1, "carriers": "on or beside the defect", "formation_energy_in_hse06_ev": 10.52, "formation_energy_in_r2scan_ev": 9.88, "correction_included_in_hse06_ev": 0.16, "atoms_with_most_spin": [{"atom": "Zr98", "spin": 0.33, "from_where_the_vacancy_was_made_angstrom": 1.9, "bonds": "O at 2.03, O at 2.11, O at 2.11, O at 2.17, O at 2.32 Å"}, {"atom": "Zr104", "spin": 0.28, "from_where_the_vacancy_was_made_angstrom": 2.4, "bonds": "O at 2.02, O at 2.08, O at 2.17, O at 2.20, O at 2.28, O at 2.47 Å"}], "other_minima": [{"uncorrected_energy_over_this_in_hse06_ev": -0.47, "unpaired_electrons": 1, "carriers": "some trapped elsewhere in the film"}], "unpaired_electrons_tried_in_either_method": [1], "starts": {"HSE06": 2, "r²SCAN": 26}, "largest_force_ev_per_angstrom": 0.036, "relaxed_positions_of_atoms_that_moved_over_0.15_angstrom": {"O49": [9.06, 9.83, 1.15], "O62": [1.4, 8.25, 2.94], "O87": [0.85, 9.5, 8.4], "Zr98": [10.45, 10.31, 10.81]}}, {"charge": "−2", "unpaired_electrons": 0, "carriers": "on or beside the defect", "lowest_of_the_charges_tried_at_fermi_levels": "above 4.51 eV", "formation_energy_in_hse06_ev": 14.62, "formation_energy_in_r2scan_ev": 13.17, "correction_included_in_hse06_ev": 0.47, "O_atoms_that_moved_over_1.2_angstrom_and_may_have_moved_the_defect": 1, "unpaired_electrons_tried_in_either_method": [0], "starts": {"HSE06": 1, "r²SCAN": 18}, "largest_force_ev_per_angstrom": 0.011, "relaxed_positions_of_atoms_that_moved_over_0.15_angstrom": {"O23": [3.73, 8.99, 9.24], "O24": [4.23, 10.84, 0.2], "O40": [4.35, 5.29, 8.64], "O41": [3.49, 7.16, 0.5], "O53": [1.7, 1.61, 0.26], "O57": [10.91, 8.16, 10.6], "O84": [0.51, 10.4, 1.53], "Zr90": [4.37, 7.34, 8.09], "Zr92": [2.02, 7.99, 9.75], "Zr96": [4.26, 5.37, -0.34]}}]}